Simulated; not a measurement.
{"formula": "K2LiFeCl6", "space_group": "Fm-3m", "property": "effective masses", "method": {"name": "r²SCAN+U without spin–orbit coupling or phonons, as the bare bands' conductivity masses, averaged over each edge's carriers at 300 K", "program": "The DFT code and BoltzTraP2 26.3.1"}, "notes": ["The distance to the next band is the least at one k-point, among the states within 0.1 eV of the edge.", "The masses are averaged over magnetic domains.", "The moments are held in their order, which a real crystal may have lost at 300 K. Another order, even of nearly the same energy, can halve or double a heavy mass.", "These masses can depend strongly on the U, and with the same U two codes differed by a quarter in one of our tests. Real carriers in such a crystal may hop as small polarons, which are left out.", "The remaining notes are on the crystal's structure and ground state.", "In our tests on five chlorides and bromides, the gap in r²SCAN with a U was up to 1.5 eV too narrow.", "r²SCAN+U can choose the wrong magnetic order, or give one to a crystal that really has none."], "caution": "Some of these results are doubtful; see the notes after them.", "values": {"electron_mass_mₑ": 8.9, "electron_density_of_states_mass_mₑ": 7.8, "effective_density_of_conduction_states_at_300_K_per_cm3": 5.4e+20, "distance_to_the_next_conduction_band_of_its_spin_eV": 0.0, "hole_mass_mₑ": 1.7, "hole_density_of_states_mass_mₑ": 3.4, "effective_density_of_valence_states_at_300_K_per_cm3": 1.6e+20, "distance_to_the_next_valence_band_of_its_spin_eV": 0.0}, "structure": {"cell": {"a": 9.844}, "sites": [["K", "8c", 0.25, 0.25, 0.25], ["Li", "4a", 0, 0, 0], ["Fe", "4b", 0.5, 0.5, 0.5], ["Cl", "24e", 0.2573, 0, 0]], "relaxed_in": "r²SCAN+U (U = 2.5 eV on Fe)", "starting_structure": "a calculated one from the Open Quantum Materials Database"}, "ground_state": {"method": "r²SCAN+U", "program": "dft", "energy_above_hull_meV_per_atom": 9, "magnetic_order": "antiferromagnetic"}, "notes_on_the_results": {"notes": ["The magnetic cell is twice as large as the crystal's primitive cell. That folds the bands, so the next band can be the same one, brought from another wavevector.", "The remaining notes are on the crystal's structure and ground state.", "Another structure of this formula, one from our own calculations in space group P2_1/c, lies 6 meV per atom below the crystal."], "on_the_method": {"known_error": "We have no test on magnets or on bands as narrow as its electrons', whose masses depend strongly on the functional and the U, and whose real carriers often hop as small polarons."}}, "run_times": {"this_property": ["r²SCAN+U single point with band energies, 6 runs (20 atoms, 108 k-points, spin-polarised): from 17 s (bands at 2 k-points) to 2.0 min (bands at 320 k-points) on 16 vCPUs, summing to 5.4 min.", "BoltzTraP2, band interpolation and Boltzmann transport (20 atoms, 24 bands, 348 irreducible k-points): 9 s on 4 vCPUs (AMD EPYC).", "Together these used 87 vCPU-minutes."]}}